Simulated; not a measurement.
{"formula": "MnCr2Se2S2", "space_group": "F-43m", "property": "phonon spectrum", "method": {"name": "harmonic phonons by finite displacements in r²SCAN", "program": "The DFT code for the forces and phonopy 4.13 for the interpolation, with our own scripts for the force constants and sums", "known_error": "In our tests of r²SCAN on magnetic insulators, mostly with a U, the highest optical frequency at Γ, without any longitudinal shift, was typically 1% from the measured one and at worst 35% (17 crystals), and the entropy, which lacks the spins' part, up to 22% too low (4)."}, "notes": ["The force constants are from frozen waves at 3 distinct wavevectors, on a superlattice that is at least 14 Å across.", "The LO–TO splitting is from Born charges and ε∞ found by perturbation theory with PBEsol+U, on the crystal as relaxed in PBEsol+U, with a U of 2.8 eV on Cr and 3.9 eV on Mn, so the longitudinal modes and the highest frequency are less sure than the rest.", "The sums over the modes are given whether or not the crystal survives to each temperature, and leave out anharmonicity, thermal expansion and the spins' part.", "The forces are those of its calculated ferrimagnetic order at 0 K.", "An instability between the calculated wavevectors could be missed, as could a weak one to a uniform strain.", "The Debye temperature is that of a Debye spectrum with the same mean frequency, and can lie far from the usual one, which rests on the sound waves.", "The dispersion's lines are in the reciprocal axes of the conventional cell, and run from Γ up to the wave that doubles the primitive cell. A point with * is interpolated, which is least sure for the lowest branches, and can make a real mode imaginary. At ζ = 0 the longitudinal modes have their shift for that direction.", "The remaining notes are on the crystal's structure and ground state.", "r²SCAN can choose the wrong magnetic order, or give one to a crystal that really has none."], "caution": "The crystal's structure or ground state is in some doubt; see the notes after the results.", "values": {"has_imaginary_modes": false, "highest_frequency_cm-1": 350, "optical_frequencies_at_gamma_cm-1": [104, 104, 104, 113, 113, 113, 128, 128, 128, 152, 152, 184, 184, 184, 210, 210, 212, 212, 212, 226, 247, 247, 247, 267, 267, 267, 271, 271, 272, 272, 272, 289, 293, 293, 293, 330, 330, 330, 346], "frequencies_at_zone_boundary_cm-1": {"L": [56, 56, 86, 86, 96, 114, 117, 117, 132, 134, 134, 144, 153, 153, 160, 186, 186, 193, 205, 205, 214, 221, 221, 245, 247, 247, 261, 261, 265, 267, 267, 269, 278, 278, 288, 293, 293, 317, 317, 324, 332, 350], "X": [75, 75, 83, 83, 117, 120, 120, 122, 127, 137, 137, 141, 142, 146, 181, 181, 183, 188, 188, 207, 207, 216, 234, 246, 249, 249, 258, 258, 265, 269, 272, 273, 273, 273, 288, 296, 296, 314, 320, 320, 333, 333]}, "dispersion_cm-1": {"(ζ, 0, 0)": {"ζ = 0": [0, 0, 0, 104, 104, 104, 113, 113, 114, 128, 128, 129, 152, 152, 184, 184, 184, 210, 210, 212, 212, 213, 226, 247, 247, 249, 267, 267, 268, 271, 271, 272, 272, 272, 289, 293, 293, 308, 330, 330, 338, 346], "ζ = 1/2*": [46, 46, 76, 96, 96, 112, 116, 116, 119, 127, 132, 132, 147, 155, 182, 188, 188, 198, 203, 207, 207, 213, 230, 245, 248, 248, 263, 263, 267, 268, 269, 272, 273, 273, 290, 295, 295, 314, 325, 325, 331, 344], "ζ = 1": [75, 75, 83, 83, 117, 120, 120, 122, 127, 137, 137, 141, 142, 146, 181, 181, 183, 188, 188, 207, 207, 216, 234, 246, 249, 249, 258, 258, 265, 269, 272, 273, 273, 273, 288, 296, 296, 314, 320, 320, 333, 333]}, "(ζ, ζ, 0)": {"ζ = 0": [0, 0, 0, 104, 104, 104, 113, 113, 114, 128, 128, 129, 152, 152, 184, 184, 184, 210, 210, 212, 212, 213, 226, 247, 247, 249, 267, 267, 268, 271, 271, 272, 272, 272, 289, 293, 293, 308, 330, 330, 338, 346], "ζ = 1/2*": [54, 66, 87, 92, 103, 107, 116, 119, 127, 127, 128, 141, 151, 155, 178, 188, 189, 191, 195, 204, 209, 221, 225, 244, 247, 249, 261, 261, 264, 267, 270, 271, 276, 276, 288, 292, 300, 317, 317, 323, 332, 345], "ζ = 1": [75, 75, 83, 83, 117, 120, 120, 122, 127, 137, 137, 141, 142, 146, 181, 181, 183, 188, 188, 207, 207, 216, 234, 246, 249, 249, 258, 258, 265, 269, 272, 273, 273, 273, 288, 296, 296, 314, 320, 320, 333, 333]}, "(ζ, ζ, ζ)": {"ζ = 0": [0, 0, 0, 104, 104, 104, 113, 113, 114, 128, 128, 129, 152, 152, 184, 184, 184, 210, 210, 212, 212, 213, 226, 247, 247, 249, 267, 267, 268, 271, 271, 272, 272, 272, 289, 293, 293, 308, 330, 330, 338, 346], "ζ = 1/4*": [35, 35, 74, 98, 98, 100, 116, 116, 121, 129, 129, 132, 153, 153, 185, 185, 188, 195, 207, 207, 217, 217, 219, 247, 247, 247, 264, 264, 267, 268, 268, 268, 275, 275, 289, 293, 293, 317, 324, 324, 335, 348], "ζ = 1/2": [56, 56, 86, 86, 96, 114, 117, 117, 132, 134, 134, 144, 153, 153, 160, 186, 186, 193, 205, 205, 214, 221, 221, 245, 247, 247, 261, 261, 265, 267, 267, 269, 278, 278, 288, 293, 293, 317, 317, 324, 332, 350]}}, "density_of_states": {"bin_width_cm-1": 20, "percent_of_modes": [0, 0, 2, 3, 5, 8, 9, 6, 2, 10, 7, 3, 9, 17, 7, 4, 6, 2]}, "mean_frequency_cm-1": 209, "mean_frequency_by_element_cm-1": {"Mn": 172, "Cr": 229, "Se": 163, "S": 253}, "debye_temperature_of_the_mean_frequency_K": 400, "widest_gap_cm-1": 10, "branch_groups": [{"branches": 34, "range_cm-1": [0, 278], "kinetic_energy_percent": {"Se": 35, "Cr": 26, "S": 22, "Mn": 17}}, {"branches": 3, "range_cm-1": [288, 300], "kinetic_energy_percent": {"Cr": 58, "S": 36}}, {"branches": 5, "range_cm-1": [308, 350], "kinetic_energy_percent": {"S": 68, "Cr": 28}}], "zero_point_energy_meV_per_atom": 38.8, "vibrational_free_energy_meV_per_atom": {"50 K": 39, "100 K": 36, "200 K": 22, "298 K": -3, "600 K": -120, "1000 K": -334}, "vibrational_entropy_J_per_K_mol_atoms": {"50 K": 2.0, "100 K": 7.9, "200 K": 19.6, "298 K": 28.3, "600 K": 44.9, "1000 K": 57.4}, "isochoric_heat_capacity_J_per_K_mol_atoms": {"50 K": 4.7, "100 K": 12.8, "200 K": 20.4, "298 K": 22.7, "600 K": 24.4, "1000 K": 24.7}, "isochoric_specific_heat_at_298_K_J_per_g_K": 0.417, "mean_on_site_force_constant_N_per_m": {"Mn": 111, "Cr": 177, "Se": 144, "S": 131}, "rms_displacement_along_one_axis_at_298_K_Å": {"Mn": 0.093, "Cr": 0.08, "Se": 0.085, "S": 0.085}, "rms_displacement_along_one_axis_at_0_K_Å": {"Mn": 0.046, "Cr": 0.042, "Se": 0.04, "S": 0.049}}, "structure": {"cell": {"a": 10.378}, "sites": [["Mn", "4a", 0, 0, 0], ["Mn", "4c", 0.25, 0.25, 0.25], ["Cr", "16e", 0.6203, 0.6203, 0.6203], ["Se", "16e", 0.8642, 0.8642, 0.8642], ["S", "16e", 0.3864, 0.3864, 0.3864]], "relaxed_in": "r²SCAN", "starting_structure": "a calculated one from the Materials Project"}, "ground_state": {"method": "r²SCAN", "program": "dft", "energy_above_hull_meV_per_atom": 11, "magnetic_order": "ferrimagnetic"}, "notes_on_the_results": {"notes": ["The optical frequencies at Γ are without the shift of the longitudinal modes, which takes none above the highest.", "The zone's boundary is listed only where a wave doubles the cell. The softest mode there has 49% of its kinetic energy on Se, 27% on Cr, 14% on S and 11% on Mn, and moves the atoms mostly across the wavevector. Se moves furthest.", "The remaining notes are on the crystal's structure and ground state.", "Without a U, the gap in r²SCAN of a compound with moments on an open d shell can be several times too narrow."]}, "run_times": {"this_property": ["r²SCAN single point (14 atoms, 128 k-points, spin-polarised): 36 s on 4 vCPUs (AMD EPYC).", "r²SCAN single point, 24 runs (spin-polarised): from 29 s (14 atoms, 128 k-points) to 2.2 min (28 atoms, 64 k-points) on 16 vCPUs (AMD EPYC), summing to 35 min.", "PBEsol+U single point, 3 runs (14 atoms, spin-polarised): from 9 s (3×3×3 k-mesh) to 23 s (6×6×6 k-mesh) on 4 vCPUs (AMD EPYC), summing to 48 s.", "PBEsol+U relaxation (14 atoms, 4×4×4 k-mesh, spin-polarised, 4 steps): 25 s on 4 vCPUs (AMD EPYC).", "PBEsol+U single point with band energies, 2 runs (14 atoms, 5×5×5 k-mesh, spin-polarised): 19 s (bands at 6 k-points) and 33 s (bands at 33 k-points) on 4 vCPUs (AMD EPYC).", "PBEsol+U DFPT permittivity and Born charges with their ground state (14 atoms, 5×5×5 k-mesh, further k-points of its own for the field's response, spin-polarised): 47 s on 16 vCPUs (AMD EPYC).", "phonopy, phonon spectrum and thermal properties from given force constants (14 atoms): 3 s on 4 vCPUs (AMD EPYC).", "phonopy, phonon density of states from given force constants (14 atoms): 2 s on 4 vCPUs (AMD EPYC).", "phonopy, phonon dispersion from given force constants (14 atoms): 2 s on 4 vCPUs (AMD EPYC).", "Together these used 9.8 vCPU-hours."]}}